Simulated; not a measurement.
{"formula": "Mn2CrVSe6", "space_group": "R3", "property": "band gap", "method": {"name": "HSE06, without phonons or spin–orbit coupling", "program": "dft", "known_error": "In our tests HSE06 and r²SCAN disagreed on which magnets are half-metals, as on Co₂MnSi and Co₂FeSi, and we have no test of one spin's gap against measurement."}, "notes": ["HSE06 exaggerates a metal's splitting of the spins, and can make a half-metal of one that really has no such gap, or no moments.", "The calculation keeps the crystal's symmetry, so it could miss a gap that needs orbitals or charges to order, or atoms to pair.", "The remaining notes are on the crystal's structure and ground state.", "Without a U, r²SCAN can turn an insulating sulfide or selenide with moments into a metal, as r²SCAN did GaV₄S₈ in our tests, though most such metals had no gap in HSE06 either.", "r²SCAN can give a metal moments that are too large, or that the real one lacks, and can choose the wrong order."], "caution": "The crystal's structure or ground state is in some doubt; see the notes after the results.", "structure": {"cell": {"a": 6.445, "c": 17.142}, "sites": [["Mn", "3a", 0, 0, 0], ["Mn", "3a", 0, 0, 0.5001], ["Cr", "3a", 0, 0, 0.1885], ["V", "3a", 0, 0, 0.6902], ["Se", "9b", -0.002, 0.686, 0.5947], ["Se", "9b", 0.0223, 0.353, 0.7618]], "relaxed_in": "r²SCAN", "starting_structure": "a calculated one from the Alexandria database"}, "values": {"band_gap_eV": 0.0, "gap_of_one_spin_eV": 2.2}, "ground_state": {"method": "r²SCAN", "program": "dft", "energy_above_hull_meV_per_atom": 49, "band_gap_eV": 0.0, "magnetic_order": "ferromagnetic"}, "notes_on_the_results": {"notes": ["It is a half-metal in HSE06: the minority spin has a gap of 2.20 eV, with the Fermi level about 0.2 eV above the gap's lower edge.", "In r²SCAN it is a half-metal too.", "The remaining notes are on the crystal's structure and ground state.", "The Mn and V ions lie on a symmetry axis and, by a rough count from the net moment, may have their d level partly filled, and no run started from a Jahn–Teller distortion that alternates from ion to ion. So r²SCAN could have missed a gap that needs such a distortion, or an order of the orbitals or charges."]}, "run_times": {"this_property": ["HSE06 single point with band energies, 2 runs (10 atoms, 98 k-points, bands at 10 k-points, spin-polarised): 9.2 to 12 min each on 16 vCPUs (AMD EPYC).", "PBEsol+U single point, 6 runs (10 atoms, 16 k-points, spin-polarised): 10 to 15 s each on 4 vCPUs (AMD EPYC), summing to 72 s.", "PBEsol+U search for the lowest filling of the orbitals (10 atoms, 16 k-points, spin-polarised, light settings): 96 s on 4 vCPUs (AMD EPYC).", "PBEsol+U single point (10 atoms, 16 k-points, spin-polarised): 1.8 min on 4 vCPUs (AMD EPYC).", "Together these used 6.0 vCPU-hours."]}}